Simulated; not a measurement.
{"material": "amorphous Si₀.₆Ga₀.₄O₁.₈ on monolayer MoS₂", "family": "amorphous insulators on monolayer channels", "design": {"channel": "MoS2", "host": "Si", "guest": "Ga", "share": 0.4, "nitrogen": 0}, "what": "one periodic stack of amorphous Si₀.₆Ga₀.₄O₁.₈ and monolayer MoS₂, with two interfaces", "formula": "Ga18Mo12H8O85S24Si27", "method": "A stack is periodic, with one perfect trigonal prismatic sheet of 12 formula units between the two faces of a film of the insulator. The film was melted and quenched alone by the learned potential PET-MAD, with every mass set to 25 u, and four hydrogens on each face, which extra anions balance (two H₂O in an oxide). Restraints kept it within 21 Å, the anions apart, and each hydrogen on an anion near its face. That potential, with D3's dispersion, laid the sheet on the film and set the stack's height. Then r²SCAN+rVV10 relaxed its atoms for up to about eight steps at Γ, and r²SCAN at one other k-point lined up the sheet and the film's middle by the potentials at their atoms. The insulator's edges are medians over 6 cells of the glass alone, which PET-MAD quenched and r²SCAN relaxed. They are from PBE0 with 1/ε∞ of exact exchange, in one snapshot of PET-MAD's zero-point and 300 K vibrations. The sheet is cut from the 2H crystal, as r²SCAN+rVV10 relaxes that. Its edges are the free sheet's in HSE06, each moved as spin–orbit coupling moves r²SCAN's. The code is our DFT code, but for the crystal, the spin–orbit shifts and the glass's ε∞, which are VASP's.", "check_against_measurements": {"summary": "This method failed its check, against 20 barriers for holes by photoemission on MoS₂ and WS₂ of one or more layers. A change of insulator was 1.31 eV off (root mean square), where 0.5 was allowed and predicting no change gives 1.28. The values were 1.0 eV off, and the worst, one each of TiO₂ and ZnO, 2.5 eV. Three changes of channel on silica were 0.95 eV off, against 0.57. Six conduction edges by internal photoemission were from 0.4 eV too low to 1.4 eV too high. These figures are from before hydrogen was tethered to the anions in the melt. The channel's gap, which the barrier for electrons subtracts, is unchecked, as are the density, the permittivity and the bonds.", "properties": {}}, "caveats": ["The barriers rest on the dipoles of the film's faces, which the potential and the assumed amount of hydrogen set, and the standard errors leave that out. The potential feels no long-range field, and nothing keeps a film unpolarised. So a stack's barriers are for the film's middle, between faces whose own can differ by 2 eV. An insulator that is grown on a sheet may meet it quite differently, and its screening of the sheet's gap isn't included.", "A stack has a gap if r²SCAN gives it over 0.3 eV at its one k-point. The others are averaged in, and the mean is unsound if they are the majority.", "By our own rule, a cell is partly crystallised if its cations' strongest Bragg peak is over half a perfect crystal's. Glassy ones have 0.15 to 0.4 of it, and some lie between.", "The hybrid's gaps of these glasses can miss those of real films by about 2 eV either way. Silica's is 9.9 eV against a measured 8.9 (Afanas'ev and Stesmans, 2000).", "The quick quench leaves defects in some films, such as molecules of water, or silicon with under four anions."], "against_photoemission": "This very pair wasn't compared. In the check's SiO₂ on monolayer MoS₂, the insulator's conduction edge over the channel's valence edge is 1.41 eV above one group's measured value. In the check's SiO₂ on multilayer MoS₂, the insulator's conduction edge over the channel's valence edge is 0.97 eV above one group's measured value. This design may miss by another amount.", "this_stack": {"electron_barrier_ev": 1.11, "hole_barrier_ev": 4.119, "r2scan_gap_at_one_k_point_ev": 2.128}, "mean_of_all_stacks": {"electron_barrier_ev": 1.469, "hole_barrier_ev": 3.758, "percent_with_a_gap": 100.0}, "partly_crystallised": false, "strongest_bragg_peak_of_the_cations": 0.191, "closest_pair_across_without_hydrogen": {"atoms": "S–O", "angstrom": 3.02}, "hydrogens_on_no_anion": 0, "oxygens_with_two_or_more_hydrogens": 0, "silicons_with_under_four_anions": 0, "quench_ps": 13.8, "structure_from_learned_potential": {"lattice_angstrom": [[11.0, 0.0, 0.0], [-5.5, 9.526, 0.0], [0.0, 0.0, 26.695]], "sites_fractional": [["Mo", 0.1587, 0.6564, 0.0577], ["S", 0.8275, 0.325, 0.9996], ["S", 0.8263, 0.3242, 0.116], ["Mo", 0.3266, 0.9914, 0.0577], ["S", 0.9927, 0.6581, 0.9997], ["S", 0.9923, 0.6569, 0.1162], ["Mo", 0.1608, 0.1584, 0.0578], ["S", 0.8293, 0.8253, 0.0006], ["S", 0.8268, 0.8244, 0.1167], ["Mo", 0.3262, 0.4898, 0.0574], ["S", 0.9941, 0.1584, 0.9997], ["S", 0.9944, 0.1587, 0.1163], ["Mo", 0.4916, 0.8219, 0.0575], ["S", 0.1594, 0.4902, 0.9994], ["S", 0.1603, 0.4908, 0.1161], ["Mo", 0.4929, 0.3248, 0.0573], ["S", 0.1596, 0.9908, 0.9998], ["S", 0.1609, 0.9922, 0.1163], ["Mo", 0.6602, 0.6575, 0.0579], ["S", 0.3264, 0.3242, 0.9991], ["S", 0.3272, 0.325, 0.1159], ["Mo", 0.8287, 0.9912, 0.0581], ["S", 0.4932, 0.6565, 0.9993], ["S", 0.492, 0.6561, 0.1158], ["Mo", 0.6599, 0.1588, 0.0576], ["S", 0.3258, 0.8238, 0.9994], ["S", 0.3257, 0.8233, 0.1157], ["Mo", 0.8266, 0.4909, 0.0578], ["S", 0.4931, 0.1581, 0.9992], ["S", 0.4934, 0.1596, 0.1156], ["Mo", 0.9939, 0.8244, 0.0584], ["S", 0.6608, 0.4917, 0.9994], ["S", 0.6596, 0.4905, 0.116], ["Mo", 0.9936, 0.3244, 0.058], ["S", 0.6605, 0.9907, 0.0001], ["S", 0.6591, 0.9898, 0.1146], ["O", 0.6238, 0.8691, 0.4593], ["Ga", 0.8368, 0.4386, 0.6409], ["Si", 0.4982, 0.9002, 0.4444], ["O", 0.7067, 0.7366, 0.9013], ["O", 0.7105, 0.9779, 0.8792], ["O", 0.9165, 0.5992, 0.6727], ["O", 0.0821, 0.6549, 0.23], ["O", 0.5862, 0.58, 0.5715], ["Si", 0.7576, 0.3278, 0.5291], ["O", 0.502, 0.9976, 0.2049], ["Ga", 0.4821, 0.6333, 0.2656], ["O", 0.9326, 0.3331, 0.6304], ["O", 0.4759, 0.6564, 0.7956], ["Ga", 0.0986, 0.0077, 0.8457], ["O", 0.2213, 0.7526, 0.5411], ["O", 0.679, 0.8425, 0.3512], ["O", 0.1595, 0.4679, 0.6914], ["O", 0.1095, 0.2324, 0.6505], ["O", 0.445, 0.048, 0.6906], ["Si", 0.4996, 0.3881, 0.373], ["O", 0.3675, 0.3618, 0.3386], ["Si", 0.9839, 0.9271, 0.7288], ["Si", 0.1899, 0.0819, 0.5211], ["Ga", 0.6912, 0.7012, 0.3821], ["O", 0.6324, 0.6171, 0.2888], ["Ga", 0.8594, 0.2076, 0.2617], ["O", 0.56, 0.5331, 0.4052], ["Si", 0.0806, 0.9308, 0.6193], ["O", 0.6317, 0.3453, 0.5016], ["O", 0.3656, 0.1361, 0.796], ["Si", 0.3441, 0.9906, 0.8234], ["O", 0.3694, 0.7256, 0.7153], ["O", 0.1443, 0.5186, 0.4969], ["Si", 0.4257, 0.5408, 0.582], ["Ga", 0.6882, 0.5258, 0.5377], ["O", 0.0743, 0.9209, 0.5068], ["O", 0.383, 0.6314, 0.5451], ["Ga", 0.2736, 0.2494, 0.6262], ["O", 0.3488, 0.4558, 0.2484], ["O", 0.9371, 0.8264, 0.5913], ["O", 0.4871, 0.9058, 0.3846], ["O", 0.5239, 0.0468, 0.4683], ["O", 0.0595, 0.3595, 0.4207], ["O", 0.4198, 0.6983, 0.3173], ["Si", 0.3515, 0.5065, 0.8164], ["O", 0.8372, 0.8422, 0.4247], ["O", 0.6471, 0.5769, 0.7408], ["Ga", 0.2513, 0.6807, 0.7756], ["O", 0.1632, 0.0806, 0.5843], ["O", 0.1037, 0.837, 0.3843], ["O", 0.927, 0.3808, 0.242], ["O", 0.8407, 0.6645, 0.5085], ["O", 0.5557, 0.7855, 0.2225], ["O", 0.0906, 0.0467, 0.7703], ["O", 0.3218, 0.3604, 0.7832], ["Ga", 0.4758, 0.9293, 0.7263], ["O", 0.9429, 0.7728, 0.7462], ["Ga", 0.7462, 0.1636, 0.6208], ["O", 0.1469, 0.2054, 0.2846], ["O", 0.8185, 0.5376, 0.2624], ["O", 0.5816, 0.9696, 0.2945], ["Si", 0.5032, 0.2117, 0.6767], ["Ga", 0.4866, 0.1875, 0.462], ["O", 0.822, 0.8934, 0.52], ["O", 0.0978, 0.659, 0.7471], ["O", 0.3592, 0.7604, 0.4634], ["O", 0.9134, 0.179, 0.3218], ["O", 0.1914, 0.8796, 0.6196], ["O", 0.4621, 0.041, 0.8669], ["O", 0.3803, 0.2274, 0.2555], ["O", 0.7628, 0.0605, 0.222], ["Ga", 0.418, 0.3166, 0.84], ["O", 0.5691, 0.3185, 0.7245], ["Si", 0.0361, 0.3122, 0.6725], ["Si", 0.7245, 0.5501, 0.3057], ["O", 0.336, 0.2129, 0.6869], ["O", 0.3552, 0.1149, 0.5179], ["Si", 0.6573, 0.4448, 0.7635], ["O", 0.8245, 0.4954, 0.7628], ["Si", 0.5366, 0.8492, 0.3374], ["Ga", 0.2723, 0.1932, 0.7503], ["Si", 0.965, 0.5312, 0.2659], ["Si", 0.2778, 0.8123, 0.596], ["O", 0.0161, 0.5537, 0.3231], ["Si", 0.2796, 0.6636, 0.5108], ["Si", 0.7916, 0.0443, 0.7076], ["O", 0.0665, 0.9687, 0.6758], ["O", 0.4612, 0.2227, 0.6157], ["Si", 0.3164, 0.3195, 0.2806], ["Si", 0.7864, 0.8837, 0.8699], ["O", 0.365, 0.8825, 0.7853], ["Ga", 0.0012, 0.9165, 0.3838], ["O", 0.6565, 0.9973, 0.7427], ["Si", 0.9468, 0.6293, 0.7327], ["O", 0.7945, 0.4492, 0.5729], ["Si", 0.9157, 0.8204, 0.5303], ["O", 0.6807, 0.2636, 0.6575], ["O", 0.1747, 0.1919, 0.4878], ["O", 0.8248, 0.6558, 0.3523], ["O", 0.398, 0.4638, 0.8682], ["O", 0.082, 0.1186, 0.3825], ["Si", 0.0254, 0.1286, 0.3254], ["Ga", 0.6515, 0.7109, 0.7776], ["O", 0.8804, 0.3433, 0.4947], ["O", 0.8427, 0.9323, 0.7193], ["Ga", 0.4697, 0.1026, 0.5701], ["Si", 0.7893, 0.9307, 0.4647], ["Si", 0.5987, 0.9454, 0.2348], ["Si", 0.0157, 0.4469, 0.4572], ["O", 0.9203, 0.2085, 0.7147], ["O", 0.1848, 0.9054, 0.8433], ["O", 0.9747, 0.5506, 0.4309], ["O", 0.4092, 0.5788, 0.6412], ["O", 0.4401, 0.9356, 0.5919], ["O", 0.9523, 0.9703, 0.8842], ["O", 0.4461, 0.2535, 0.4092], ["O", 0.6225, 0.3997, 0.334], ["Si", 0.297, 0.6095, 0.6695], ["Ga", 0.0611, 0.2065, 0.4413], ["O", 0.7458, 0.0196, 0.6486], ["Ga", 0.9987, 0.6491, 0.3746], ["O", 0.6749, 0.1747, 0.5584], ["O", 0.2479, 0.1789, 0.8733], ["O", 0.2409, 0.6786, 0.63], ["O", 0.3261, 0.3744, 0.5762], ["O", 0.8772, 0.0924, 0.4543], ["O", 0.5989, 0.4007, 0.82], ["O", 0.9373, 0.9511, 0.3182], ["O", 0.7846, 0.8526, 0.8107], ["O", 0.2206, 0.5344, 0.8145], ["H", 0.1762, 0.6897, 0.242], ["H", 0.4248, 0.9938, 0.2232], ["H", 0.8328, 0.9123, 0.3217], ["H", 0.4799, 0.2665, 0.2594], ["H", 0.543, 0.0294, 0.8619], ["H", 0.6952, 0.9899, 0.9141], ["H", 0.6108, 0.6672, 0.8935], ["H", 0.2193, 0.2288, 0.896]]}, "structure_after_r2scan": {"lattice_angstrom": [[11.0, 0.0, 0.0], [-5.5, 9.526, 0.0], [0.0, 0.0, 26.695]], "sites_fractional": [["Mo", 0.0975, 0.6254, 0.0532], ["S", 0.7643, 0.2919, 0.9949], ["S", 0.7649, 0.2927, 0.1122], ["Mo", 0.2651, 0.9587, 0.0536], ["S", 0.9312, 0.6253, 0.9945], ["S", 0.9308, 0.6253, 0.1117], ["Mo", 0.0982, 0.1251, 0.0531], ["S", 0.765, 0.7924, 0.9949], ["S", 0.7649, 0.7922, 0.1118], ["Mo", 0.2645, 0.4589, 0.0529], ["S", 0.9315, 0.1262, 0.9948], ["S", 0.932, 0.1254, 0.1118], ["Mo", 0.4305, 0.7913, 0.0533], ["S", 0.0974, 0.4587, 0.9948], ["S", 0.0983, 0.4591, 0.1119], ["Mo", 0.4311, 0.2921, 0.0533], ["S", 0.0992, 0.9584, 0.9949], ["S", 0.0979, 0.9586, 0.1119], ["Mo", 0.5977, 0.6257, 0.0533], ["S", 0.2646, 0.2918, 0.9945], ["S", 0.2643, 0.2922, 0.1117], ["Mo", 0.7651, 0.959, 0.0533], ["S", 0.4314, 0.6259, 0.9945], ["S", 0.4307, 0.6249, 0.1118], ["Mo", 0.5978, 0.1262, 0.0538], ["S", 0.2644, 0.7921, 0.9947], ["S", 0.264, 0.7911, 0.1119], ["Mo", 0.7646, 0.459, 0.0532], ["S", 0.4314, 0.1255, 0.995], ["S", 0.4311, 0.126, 0.1122], ["Mo", 0.9316, 0.7919, 0.0532], ["S", 0.5978, 0.4588, 0.9947], ["S", 0.598, 0.4592, 0.1118], ["Mo", 0.9311, 0.2923, 0.0535], ["S", 0.5969, 0.9597, 0.9955], ["S", 0.5983, 0.958, 0.1111], ["O", 0.6427, 0.8848, 0.4616], ["Ga", 0.8586, 0.4516, 0.6429], ["Si", 0.5188, 0.9171, 0.4462], ["O", 0.7134, 0.7134, 0.8702], ["O", 0.7233, 0.9607, 0.8915], ["O", 0.9357, 0.6098, 0.6763], ["O", 0.0701, 0.6497, 0.2224], ["O", 0.6044, 0.5885, 0.5723], ["Si", 0.7785, 0.3406, 0.5307], ["O", 0.4604, 0.9523, 0.2094], ["Ga", 0.4923, 0.6451, 0.2702], ["O", 0.955, 0.3465, 0.6313], ["O", 0.4792, 0.6582, 0.7972], ["Ga", 0.1189, 0.0078, 0.8447], ["O", 0.2359, 0.7536, 0.5408], ["O", 0.6987, 0.8639, 0.3532], ["O", 0.1798, 0.4805, 0.6918], ["O", 0.13, 0.2419, 0.6537], ["O", 0.4681, 0.0577, 0.6917], ["Si", 0.5117, 0.4027, 0.3781], ["O", 0.3784, 0.3761, 0.3442], ["Si", 0.0034, 0.9331, 0.7296], ["Si", 0.2072, 0.0952, 0.5228], ["Ga", 0.7014, 0.7145, 0.3808], ["O", 0.6413, 0.6306, 0.2986], ["Ga", 0.8509, 0.2054, 0.2599], ["O", 0.5763, 0.5497, 0.4091], ["Si", 0.1026, 0.9413, 0.6198], ["O", 0.6519, 0.358, 0.5035], ["O", 0.3831, 0.136, 0.7963], ["Si", 0.3632, 0.9926, 0.8243], ["O", 0.3888, 0.7352, 0.7156], ["O", 0.1669, 0.5265, 0.4923], ["Si", 0.4437, 0.5502, 0.5821], ["Ga", 0.7088, 0.5373, 0.5389], ["O", 0.0925, 0.9339, 0.5081], ["O", 0.4, 0.6371, 0.5438], ["Ga", 0.2931, 0.259, 0.6285], ["O", 0.3613, 0.4679, 0.2533], ["O", 0.9585, 0.8341, 0.5927], ["O", 0.5127, 0.9326, 0.3866], ["O", 0.541, 0.0606, 0.4721], ["O", 0.0661, 0.3616, 0.4186], ["O", 0.4376, 0.7175, 0.322], ["Si", 0.3599, 0.5043, 0.8178], ["O", 0.8509, 0.852, 0.4256], ["O", 0.6645, 0.5849, 0.7533], ["Ga", 0.2727, 0.6837, 0.7771], ["O", 0.1767, 0.0934, 0.5857], ["O", 0.1177, 0.8475, 0.385], ["O", 0.9197, 0.3815, 0.244], ["O", 0.8639, 0.673, 0.5099], ["O", 0.5707, 0.7917, 0.2257], ["O", 0.1102, 0.052, 0.7715], ["O", 0.3386, 0.3619, 0.7845], ["Ga", 0.497, 0.9369, 0.7276], ["O", 0.9591, 0.7802, 0.7502], ["Ga", 0.7689, 0.1785, 0.622], ["O", 0.1661, 0.2148, 0.2865], ["O", 0.8195, 0.5451, 0.264], ["O", 0.5993, 0.9866, 0.2946], ["Si", 0.5247, 0.2217, 0.6785], ["Ga", 0.5031, 0.2009, 0.4654], ["O", 0.8349, 0.8941, 0.5219], ["O", 0.1188, 0.67, 0.7502], ["O", 0.3798, 0.7743, 0.4632], ["O", 0.9195, 0.1764, 0.3167], ["O", 0.2229, 0.9034, 0.6141], ["O", 0.4774, 0.047, 0.8691], ["O", 0.4135, 0.2532, 0.2635], ["O", 0.7459, 0.074, 0.2158], ["Ga", 0.4346, 0.319, 0.8426], ["O", 0.5886, 0.333, 0.7254], ["Si", 0.0564, 0.3237, 0.6741], ["Si", 0.7341, 0.5588, 0.3097], ["O", 0.3559, 0.2193, 0.688], ["O", 0.3725, 0.1274, 0.521], ["Si", 0.6757, 0.4488, 0.7685], ["O", 0.8438, 0.5012, 0.766], ["Si", 0.5569, 0.8708, 0.3393], ["Ga", 0.2926, 0.1968, 0.7516], ["Si", 0.9661, 0.5374, 0.2639], ["Si", 0.2989, 0.8214, 0.5942], ["O", 0.0304, 0.572, 0.3195], ["Si", 0.2985, 0.6709, 0.509], ["Si", 0.8132, 0.0555, 0.7075], ["O", 0.0939, 0.9679, 0.678], ["O", 0.483, 0.232, 0.6171], ["Si", 0.3336, 0.3338, 0.2855], ["Si", 0.8073, 0.8914, 0.8655], ["O", 0.3887, 0.8864, 0.7872], ["Ga", 0.0111, 0.9227, 0.3838], ["O", 0.6786, 0.0103, 0.7422], ["Si", 0.966, 0.6376, 0.7367], ["O", 0.8151, 0.4612, 0.5749], ["Si", 0.9354, 0.8289, 0.5317], ["O", 0.7029, 0.2767, 0.6594], ["O", 0.1949, 0.2043, 0.4878], ["O", 0.8396, 0.6661, 0.3546], ["O", 0.4128, 0.4654, 0.869], ["O", 0.0869, 0.1237, 0.3821], ["Si", 0.0369, 0.1346, 0.3238], ["Ga", 0.6619, 0.7105, 0.7935], ["O", 0.9012, 0.3582, 0.4959], ["O", 0.873, 0.95, 0.7149], ["Ga", 0.4885, 0.1105, 0.5718], ["Si", 0.8068, 0.9392, 0.4671], ["Si", 0.5929, 0.946, 0.2345], ["Si", 0.0313, 0.4553, 0.4554], ["O", 0.9389, 0.2215, 0.7155], ["O", 0.2025, 0.9039, 0.8429], ["O", 0.9894, 0.5581, 0.4291], ["O", 0.4274, 0.5927, 0.6404], ["O", 0.4625, 0.9414, 0.5891], ["O", 0.9686, 0.9624, 0.8824], ["O", 0.4584, 0.2685, 0.4143], ["O", 0.6325, 0.4092, 0.3387], ["Si", 0.3159, 0.6223, 0.6696], ["Ga", 0.0779, 0.2159, 0.4415], ["O", 0.7664, 0.0326, 0.6484], ["Ga", 0.0139, 0.6602, 0.3735], ["O", 0.6955, 0.188, 0.56], ["O", 0.2637, 0.1782, 0.8736], ["O", 0.2575, 0.6924, 0.6313], ["O", 0.3443, 0.383, 0.5782], ["O", 0.899, 0.1025, 0.4604], ["O", 0.6146, 0.3897, 0.8239], ["O", 0.9563, 0.9571, 0.3159], ["O", 0.7957, 0.8898, 0.8053], ["O", 0.226, 0.5274, 0.8137], ["H", 0.1655, 0.7119, 0.2326], ["H", 0.4522, 0.0346, 0.2144], ["H", 0.8529, 0.9176, 0.3163], ["H", 0.4954, 0.2736, 0.2832], ["H", 0.5473, 0.0186, 0.8709], ["H", 0.7667, 0.0231, 0.9196], ["H", 0.6414, 0.658, 0.8945], ["H", 0.2357, 0.2186, 0.9005]]}, "definitions": "The barrier for holes is the channel's valence edge less the insulator's, and that for electrons is the insulator's conduction edge less the channel's. By our own rule, the glass's valence edge passes over one filled level for every 20 anions, which in oxides usually puts it 0.2 to 0.7 eV under the highest, and with nitrogen can put it further. Its conduction edge passes over up to as many empty levels that are spread over fewer than ten atoms.", "run_times": ["r²SCAN and HSE06 on the channel in our DFT code, 2 runs (3 to 12 atoms): 8 to 30 s each on 16 vCPUs (AMD EPYC, Intel Xeon).", "melt, quench and vibrations of the glass with PET-MAD, 6 runs (112 atoms): 2,393 to 4,398 s each on 4 vCPUs (AMD EPYC).", "r²SCAN relaxation of the glass in our DFT code, 6 runs (112 atoms): 117 to 2,294 s each on 16 vCPUs (AMD EPYC, Intel Xeon).", "levels of the glass in our DFT code, once with HSE06 and twice with dielectric-dependent PBE0, 6 runs (112 atoms): 257 to 358 s each on 16 vCPUs (AMD EPYC).", "melt and quench of the film with PET-MAD, 16 runs (138 atoms): 972 to 2,376 s each on 4 vCPUs (AMD EPYC, Intel Xeon).", "relaxation of the sheet on the film with PET-MAD and D3, 16 runs (174 atoms): 334 to 1,632 s each on 4 vCPUs (AMD EPYC, Intel Xeon).", "r²SCAN+rVV10 relaxation of the stack in our DFT code, 16 runs (174 atoms): 50 to 188 s each on 16 vCPUs (AMD EPYC, Intel Xeon)."]}